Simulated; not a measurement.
{"formula": "VCu4ZnAl2", "space_group": "P4/mmm", "property": "electric field gradients and quadrupole couplings", "method": {"name": "r²SCAN", "program": "dft", "known_error": "In our tests on 74 crystals, none a known magnet or with a U, 83 quadrupole couplings lay typically 10% from the measured ones, but small ones can be far off, and in four salts with nearly degenerate d orbitals Fe's Mössbauer splittings were mostly 1.6 to 3 times too large."}, "notes": ["The gradients are for atoms at rest. Vzz is the tensor's principal value of largest size. A coupling is the size of eQVzz/h, for the isotope's tabulated quadrupole moment Q (Stone, IAEA, INDC(NDS)-0833, 2021). A site's number counts its element's sites in the structure's order.", "At V, Zn, Al1 and Al2, a coarser mesh of k-points may change the gradient by up to a quarter, or by 0.04 × 10²¹ V/m² where it is small.", "The remaining notes are on the crystal's structure and ground state.", "r²SCAN can give a metal moments that are too large, or that the real one lacks, and can choose the wrong order."], "caution": "The crystal's structure or ground state is in some doubt; see the notes after the results.", "values": {"sites": {"V": {"Vzz_1e21_V_per_m2": -0.4, "asymmetry": 0.28, "isotope": "51V", "quadrupole_coupling_size_MHz": 0.502, "highest_NQR_line_MHz": 0.107}, "Cu": {"Vzz_1e21_V_per_m2": -1.96, "asymmetry": 0.1, "Vzz_axis": "at right angles to c", "isotope": "63Cu", "quadrupole_coupling_size_MHz": 10.4, "highest_NQR_line_MHz": 5.22}, "Zn": {"Vzz_1e21_V_per_m2": 2.37, "asymmetry": 0.05, "isotope": "67Zn", "quadrupole_coupling_size_MHz": 7.0, "highest_NQR_line_MHz": 2.1}, "Al1": {"Vzz_1e21_V_per_m2": -0.82, "asymmetry": 0.12, "isotope": "27Al", "quadrupole_coupling_size_MHz": 2.89, "highest_NQR_line_MHz": 0.866}, "Al2": {"Vzz_1e21_V_per_m2": 1.49, "asymmetry": 0.3, "isotope": "27Al", "quadrupole_coupling_size_MHz": 5.27, "highest_NQR_line_MHz": 1.55}}}, "structure": {"cell": {"a": 3.998, "c": 6.438}, "sites": [["V", "1a", 0, 0, 0], ["Cu", "4i", 0, 0.5, 0.258], ["Zn", "1d", 0.5, 0.5, 0.5], ["Al", "1b", 0, 0, 0.5], ["Al", "1c", 0.5, 0.5, 0]], "relaxed_in": "r²SCAN", "starting_structure": "a calculated one from the Open Quantum Materials Database"}, "ground_state": {"method": "r²SCAN", "program": "dft", "energy_above_hull_meV_per_atom": 69, "magnetic_order": "antiferromagnetic"}, "notes_on_the_results": {"notes": ["Among the atoms of Cu, Vzz lies along 2 different directions.", "By Löwdin's projections, Cu's d orbitals hold 9.74 electrons, and dxy + dx²−y² − (dxz + dyz)/2 − dz² is 0.00, with z along the axis of Vzz. These counts move charge from anions to cations, so they compare only between sites with like neighbours, and to about 0.03 electron. A positive imbalance makes Vzz more positive, but uneven p orbitals, which aren't counted, often outweigh it.", "The gradients are those of the magnetic state, whose order, uneven filling of the orbitals or slight distortion can give a site a gradient or an asymmetry that the structure's symmetry forbids. Where it makes a site's atoms differ, the largest is given. Vzz runs from −1.96 to −1.36 at Cu. An NQR line leaves out the hyperfine field of that order, which would split it.", "The remaining notes are on the crystal's structure and ground state.", "In its magnetic order, a distortion strains the crystal by up to 0.4%, which is averaged out in the structure that is given."]}, "run_times": {"this_property": ["r²SCAN single point with electric field gradients, 2 runs (16 atoms, spin-polarised): 31 s (924 k-points) and 31 s (432 k-points) on 16 vCPUs (AMD EPYC).", "r²SCAN single point (16 atoms, 432 k-points, spin-polarised): 38 s on 16 vCPUs (AMD EPYC).", "Together these used 27 vCPU-minutes."]}}